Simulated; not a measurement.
{"formula": "PdZnIn", "space_group": "I4/mmm", "property": "orbital make-up of the electronic states", "method": {"name": "r²SCAN, with Löwdin's projections of the states", "program": "our DFT code", "known_error": "In our tests on 61 crystals, our DFT code and VASP agreed within 0.05 eV on a centre and 1 point on a share nine times in ten, but another choice of orbitals often changes a share by 10 to 60% of itself, and typically moves a centre by 0.1 eV, or by 0.3 for an early metal's d and 0.7 for a metal's p."}, "notes": ["Our DFT code projects the states on free atoms' orbitals, made orthogonal by Löwdin's method, and our own script averages over energy, so counts and shares are approximate.", "A shell's centre is the mean energy of the middle 80% of its filled states, over all its element's atoms, and its marks are the means around their 10% and 90% points. Its count includes its share of the bonds, so a formally empty shell has one too.", "In our tests against measurement (in arXiv:1505.05245 and arXiv:2007.11150), r²SCAN put the d states of Zn and Cd 1.6 to 3.2 eV too high.", "Energies are from the Fermi level, and states are counted down to −12 eV, or −17 for Zn 3d, In 5s and In 5p. A shell may have gaps between its marks, so its centre is a mean and needn't be a level. Weight in a distant band can pull a mark far out, and the centre too.", "Densities of states are of both spins, and are converged to about 5%, except beside narrow peaks and in dips. Those at the Fermi level are averaged over about 0.1 eV, so beside a steep edge they take in its tail.", "The rest of the states lies in shells that aren't named, such as most elements' outer s, or in no orbital, as between the atoms. Most metals' empty p shells aren't projected on, so their neighbours' counts and shares take in part of that weight.", "These states are calculated without spin–orbit coupling, which would split In 5p."], "values": {"filled_shells": {"Pd 4d": {"electrons_per_atom": 9.5, "centre_eV": -3.28, "lower_mark_eV": -5.1, "upper_mark_eV": -2.0}, "Zn 3d": {"electrons_per_atom": 10.0, "centre_eV": -7.61, "lower_mark_eV": -8.1, "upper_mark_eV": -7.0}, "In 5s": {"electrons_per_atom": 1.1, "centre_eV": -5.73, "lower_mark_eV": -8.6, "upper_mark_eV": -1.5}, "In 5p": {"electrons_per_atom": 2.1, "centre_eV": -3.31, "lower_mark_eV": -7.4, "upper_mark_eV": -0.5}}, "states_at_the_fermi_level_per_eV_per_atom": 0.34, "mean_states_per_eV_per_atom_in_ranges_from_the_fermi_level": {"−1.5 to 0 eV": 0.4, "−0.3 to 0 eV": 0.37, "0 to 0.3 eV": 0.34, "0 to 1.5 eV": 0.28}, "shares_at_the_fermi_level_percent": {"In 5p": 39, "Pd 4d": 20, "In 5s": 7, "Zn 3d": 1, "the rest": 33}, "states_at_the_fermi_level_per_eV_per_atom_of_its_element": {"Pd 4d": 0.21, "Zn 3d": 0.008, "In 5s": 0.07, "In 5p": 0.4}}, "structure": {"cell": {"a": 3.159, "c": 21.071}, "sites": [["Pd", "4e", 0, 0, 0.1497], ["Zn", "4e", 0, 0, 0.2838], ["In", "4e", 0, 0, 0.432]], "relaxed_in": "r²SCAN", "starting_structure": "a calculated one from the Alexandria database"}, "ground_state": {"method": "r²SCAN", "program": "our DFT code", "energy_above_hull_meV_per_atom": 70, "magnetic_order": "none"}, "notes_on_the_results": {"notes": ["Within 1.5 eV of the Fermi level the density of states, per eV and atom and averaged over about 0.1 eV, is highest (0.46) at −0.95 eV. Within 1.5 eV of the Fermi level it is lowest (0.22) at +1.30 eV.", "The remaining notes are on the crystal's structure and ground state.", "Another structure of this formula, one from Alexandria in space group Cmcm, lies 42 meV per atom below the crystal."]}, "run_times": {"this_property": ["Our DFT code, r²SCAN single point with density of states (6 atoms, 11×11×11 k-mesh, 21×21×21 k-mesh for the density of states): 47 s on 16 vCPUs (Intel Xeon)."]}}